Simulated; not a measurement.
{"formula": "C22H28MnN4O6", "space_group": "P-1", "property": "magnetic ordering temperature, exchange couplings and magnons", "method": {"name": "r²SCAN+rVV10 fit to collinear orders' energies, with a classical Monte Carlo", "program": "The DFT code and UppASD 6.0.2", "known_error": "On insulators in our tests, it came within a quarter of the measured ordering temperature for 8 of 17, and was mostly too high."}, "notes": ["These values belong to the calculated collinear order, which may well not be the real one, and another order would have others.", "The couplings are from the energies of collinear orders, with the relaxed crystal held. 12 runs were made, in cells of up to 122 atoms. The k-meshes have 12 points.", "The model leaves out anisotropy, which can hold a collinear order against a small gain.", "The Curie–Weiss temperature is much rougher than an ordering temperature, and can have the wrong sign where couplings compete.", "A coupling's neighbours are the number of such pairs that an atom of its first site has, on average.", "With the same couplings, quantum spins S would have mean-field and Curie–Weiss temperatures (S + 1)/S times as large as these classical ones.", "For Cr, Mn, Fe and Ni, r²SCAN's couplings are about 1.2 to 2.2 times too strong (judging by Alaei et al., arXiv:2504.15764). Classical spins order too low, which partly hides that in the temperature.", "The remaining notes are on the crystal's structure and ground state.", "Without a U, the gap in r²SCAN+rVV10 of a compound with moments on an open d shell can be several times too narrow.", "r²SCAN+rVV10 can choose the wrong magnetic order, or give one to a crystal that really has none."], "caution": "Some of these results are doubtful; see the notes after them.", "values": {"curie_temperature_K": null, "mean_field_temperature_K": null, "curie_weiss_temperature_K": -0.79, "model_keeps_the_order": false, "magnon_bandwidth_meV": null, "mean_spins_with_what_they_induce_μB": {"Mn": 5.0}, "chief_couplings": [{"pair": "Mn–Mn", "distance_Å": 5.54, "neighbours": 2, "J_meV": -0.1}, {"pair": "Mn–Mn", "distance_Å": 9.23, "neighbours": 2, "J_meV": -0.01}]}, "structure": {"cell": {"a": 5.539, "b": 9.225, "c": 10.6, "alpha": 92.86, "beta": 93.92, "gamma": 101.02}, "sites": [["N", "2i", -0.0107, 0.2242, 0.0869], ["N", "2i", 0.1281, 0.4435, 0.1852], ["H", "2i", 0.0698, 0.387, 0.4257], ["H", "2i", 0.1386, 0.9358, 0.5234], ["H", "2i", 0.1854, 0.4579, 0.8562], ["H", "2i", 0.2009, 0.7613, 0.4799], ["H", "2i", 0.1832, 0.6522, 0.2707], ["H", "2i", 0.2393, 0.3341, 0.6347], ["H", "2i", 0.2323, 0.123, 0.8278], ["H", "2i", 0.3662, 0.7364, 0.9784], ["H", "2i", 0.3498, 0.277, 0.1837], ["H", "2i", 0.3762, 0.1677, 0.4174], ["H", "2i", 0.4075, 0.8609, 0.6914], ["H", "2i", 0.4651, 0.0607, 0.8823], ["H", "2i", 0.4397, 0.6147, 0.1958], ["H", "2i", 0.4788, 0.1244, 0.6564], ["Mn", "1a", 0, 0, 0], ["C", "2i", 0.1068, 0.5558, 0.8654], ["C", "2i", 0.191, 0.6924, 0.9261], ["C", "2i", 0.1819, 0.9216, 0.2664], ["C", "2i", 0.1784, 0.3091, 0.1543], ["C", "2i", 0.2587, 0.4371, 0.4582], ["C", "2i", 0.2849, 0.8785, 0.4962], ["C", "2i", 0.2942, 0.5678, 0.2551], ["C", "2i", 0.354, 0.4087, 0.5771], ["C", "2i", 0.3829, 0.9382, 0.3741], ["C", "2i", 0.403, 0.5286, 0.3801], ["C", "2i", 0.4866, 0.8992, 0.6043], ["O", "2i", 0.0345, 0.1378, 0.7144], ["O", "2i", 0.2461, 0.9699, 0.1604], ["O", "2i", 0.3276, 0.1062, 0.9077]], "relaxed_in": "r²SCAN+rVV10", "starting_structure": "a measured one from the Crystallography Open Database"}, "ground_state": {"method": "r²SCAN+rVV10", "program": "dft", "energy_above_hull_meV_per_atom": 139, "magnetic_order": "ferromagnetic", "kind_of_order_is_decided_in_this_method": false}, "notes_on_the_results": {"notes": ["They are fitted to E = −Σ J e·e over pairs of unit vectors, so a positive J favours parallel spins. There are 3 couplings, out to 10.6 Å, which take in those of longer bonds. Of the couplings, 1 is too small to tell from none, and taken as none. The fit misses the energies by 0.01 meV per spin, where those energies span 0.21 meV per spin. One of the orders lies 0.20 meV per spin below the calculated order.", "All of one atom's couplings add up to: Mn −0.20 meV.", "Cooled in UppASD, the model ends in a spiral or canted state, 0.20 meV per spin below this order. In that state the Mn–Mn pairs at 5.54 Å that are parallel in this order have a mean cosine of −1.00, and the Mn–Mn pairs at 9.23 Å that are parallel in this order have a mean cosine of −1.00.", "In a classical Monte Carlo (UppASD) the cooled state orders at 0.18 K, against 0.79 K in mean field. Since that state isn't the collinear order that was calculated, neither of its temperatures is given as a value. In one direction its order has next to no stiffness, since its layers or chains are hardly coupled or since couplings cancel, and a lone layer or chain of such spins never quite orders. So the Monte Carlo's figure is only an estimate: the temperature at which the order spreads across the finite sample that was simulated, or across one of its layers. Whether and where the real crystal orders would depend on its anisotropy and on quantum fluctuations, which are left out.", "The remaining notes are on the crystal's structure and ground state.", "The magnetic order is undecided, since the lowest states are too close to rank with confidence."]}, "run_times": {"this_property": ["r²SCAN+rVV10 single point, 12 runs (122 atoms, 12 k-points, spin-polarised): 23 to 46 s each on 16 vCPUs (AMD EPYC), summing to 6.1 min.", "UppASD, classical Heisenberg Monte Carlo temperature scan with the model's ground state (1 spin and 2 couplings per cell, supercells of some thousands of spins): 64 s on 16 vCPUs (AMD EPYC).", "Together these used 1.9 vCPU-hours."]}}